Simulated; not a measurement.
{"formula": "Sc4CuC2Bi", "space_group": "P-6m2", "property": "electric field gradients and quadrupole couplings", "method": {"name": "r²SCAN", "program": "dft", "known_error": "In our tests on 74 crystals, none a known magnet or with a U, 83 quadrupole couplings lay typically 10% from the measured ones, but small ones can be far off, and in four salts with nearly degenerate d orbitals Fe's Mössbauer splittings were mostly 1.6 to 3 times too large."}, "notes": ["The gradients are for atoms at rest. Vzz is the tensor's principal value of largest size. A coupling is the size of eQVzz/h, for the isotope's tabulated quadrupole moment Q (Stone, IAEA, INDC(NDS)-0833, 2021, and for Bi arXiv:2503.19488). A site's number counts its element's sites in the structure's order. The gradients are calculated with harder PAW data than usual, which can change the gradients at elements other than Bi by about a tenth.", "Spin–orbit coupling is left out, which can move the gradients at and beside Bi. In our tests it moved some heavy elements' by next to nothing, and Bi's in Bi₂Se₃ by over half.", "The gradients are those of the magnetic state, whose order, uneven filling of the orbitals or slight distortion can give a site a gradient or an asymmetry that the structure's symmetry forbids. Where it makes a site's atoms differ, the largest is given. An NQR line leaves out the hyperfine field of that order, which would split it."], "caution": "Some of these results are doubtful; see the notes after them.", "values": {"sites": {"Sc1": {"Vzz_1e21_V_per_m2": 2.59, "asymmetry": 0.0, "isotope": "45Sc", "quadrupole_coupling_size_MHz": 13.8, "highest_NQR_line_MHz": 2.95}, "Sc2": {"Vzz_1e21_V_per_m2": 0.99, "asymmetry": 0.0, "isotope": "45Sc", "quadrupole_coupling_size_MHz": 5.27, "highest_NQR_line_MHz": 1.13}, "Cu": {"Vzz_1e21_V_per_m2": 1.79, "asymmetry": 0.0, "isotope": "63Cu", "quadrupole_coupling_size_MHz": 9.5, "highest_NQR_line_MHz": 4.75}, "C": {"Vzz_1e21_V_per_m2": 0.66, "asymmetry": 0.0}, "Bi": {"Vzz_1e21_V_per_m2": -82.6, "asymmetry": 0.0, "Vzz_axis": "along c", "isotope": "209Bi", "quadrupole_coupling_size_MHz": 843, "highest_NQR_line_MHz": 140}}}, "structure": {"cell": {"a": 3.412, "c": 13.775}, "sites": [["Sc", "2g", 0, 0, 0.3162], ["Sc", "2h", "1/3", "2/3", 0.1426], ["Cu", "1a", 0, 0, 0], ["C", "2i", "2/3", "1/3", 0.2347], ["Bi", "1d", "1/3", "2/3", 0.5]], "relaxed_in": "r²SCAN", "starting_structure": "a calculated one from the Open Quantum Materials Database"}, "ground_state": {"method": "r²SCAN", "program": "dft", "energy_above_hull_meV_per_atom": 85, "magnetic_order": "ferromagnetic", "kind_of_order_is_decided_in_this_method": false}, "notes_on_the_results": {"notes": ["By Löwdin's projections, Bi's p orbital along the axis of Vzz holds 1.47 electrons, and the two across it 1.07 each on average. These counts move charge from anions to cations, so they compare only between sites with like neighbours, and to about 0.03 electron. In our tests such counts followed large changes of a gradient, but not always those of about 10%.", "At Sc1, Sc2, Cu and C, a coarser mesh of k-points may change the gradient by up to a quarter, or by 0.04 × 10²¹ V/m² where it is small.", "The remaining notes are on the crystal's structure and ground state.", "The magnetic order is undecided, since a rougher run with opposed spins, which are slight within the atomic spheres, ended near or below parallel spins and wasn't followed up. DFT often gives a metal weak moments that the real one lacks, so this one's may not be real."]}, "run_times": {"this_property": ["r²SCAN single point with electric field gradients, 2 runs (8 atoms, spin-polarised, 800 eV cutoff): 72 s (1,805 k-points) and 2.2 min (3,456 k-points) on 16 vCPUs (AMD EPYC).", "r²SCAN single point (8 atoms, 900 k-points, spin-polarised): 2.1 min on 4 vCPUs (Intel Xeon).", "Together these used 63 vCPU-minutes."]}}